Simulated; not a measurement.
{"formula": "SrSb", "space_group": "P-62m", "property": "lattice thermal conductivity", "of": {"temperature_K": 300}, "method": {"name": "the phonons' Boltzmann equation with three-phonon, four-phonon and isotope scattering but none by electrons, and wave-like tunnelling between branches, on forces from r²SCAN+rVV10", "program": "The DFT code, phono3py 4.13 and FourPhonon 1.3, with our own scripts for the force constants", "known_error": "In our test of r²SCAN near 300 K on 44 crystals that are bonded in three dimensions, it lay typically 13% above single crystals' measured values and 50% above polycrystals', and one in ten was off by a factor of 2. None of those was a metal or a magnet, or held hydrogen."}, "notes": ["The conductivity is a mean over directions, for the perfect lattice as it is at 0 K, whether or not that survives to this temperature.", "The force constants were fitted to the forces in 90 randomly displaced supercells, without the long-range forces of Born charges, which need a gap.", "The strongest bonds set the cubic forces' share, which says little of a loosely held atom.", "The carriers' medians are weighted by the heat that each mode carries, and that of the free path needn't be the product of the other two. These medians follow whichever modes still carry the heat, so more scattering can raise them.", "Branches are counted from the lowest at each wavevector.", "The phonons' mesh has 891 wavevectors, and a listed mode's share of the heat is that of all its equivalent wavevectors together. The modes nearest Γ also stand for the longer waves that the mesh misses, so their shares, and those of the lowest frequencies, depend on the mesh.", "Tunnelling between branches is in the conductivity, and is left out of the shares of the heat and of the medians.", "An element's sites are numbered in the order in which the structure lists them.", "The heat capacity and the diffusivity too are the vibrations' alone.", "The supercells' electrons are smeared by 0.2 eV, which weakens any anomaly that comes from the Fermi surface.", "Wavevectors q are in the reciprocal axes of the conventional cell.", "The values leave out spin–orbit coupling."], "caution": "The crystal's structure or ground state is in some doubt; see the notes after the results.", "structure": {"cell": {"a": 8.823, "c": 6.603}, "sites": [["Sr", "3f", 0.3182, 0, 0], ["Sr", "3g", 0.6519, 0, 0.5], ["Sb", "2e", 0, 0, 0.2812], ["Sb", "4h", "1/3", "2/3", 0.2236]], "relaxed_in": "r²SCAN+rVV10", "starting_structure": "a calculated one, made by putting other elements into a structure from the Materials Project or the Crystallography Open Database and relaxing it with the learned potential PET-OMat"}, "values": {"conductivity_W_per_m_K": 2.8, "conductivity_by_axis_W_per_m_K": {"a": 2.6, "b": 2.6, "c": 3.0}, "isotopically_pure_conductivity_W_per_m_K": 2.8, "conductivity_in_100_nm_grains_W_per_m_K": 1.9, "conductivity_by_axis_within_one_100_nm_grain_W_per_m_K": {"a": 1.8, "b": 1.8, "c": 2.2}, "frequency_below_which_heat_is_carried_in_100_nm_grains_cm-1": {"50%": 51, "90%": 110}, "percent_of_heat_by_the_lowest_three_branches_in_100_nm_grains": 52, "lattice_thermal_diffusivity_mm2_per_s": 2.5, "isochoric_heat_capacity_MJ_per_m3_K": 1.09, "heat_carriers": {"median_free_path_nm": 27, "median_speed_km_per_s": 1.9, "median_lifetime_ps": 13, "percent_of_heat_capacity_that_carries_half_the_heat": 2.2}, "frequency_below_which_heat_is_carried_cm-1": {"50%": 42, "90%": 103}, "percent_of_heat_by_frequency_cm-1": {"0 to 20": 24, "20 to 40": 24, "40 to 60": 25, "60 to 80": 11, "80 to 100": 5, "100 to 120": 8, "over 120": 3}, "percent_of_heat_by_branch": {"1": 23, "2": 17, "3": 25, "4": 5, "5": 3, "6": 3, "7 to 36": 25}, "modes_that_carry_the_most_heat": [{"branch": 2, "at": "q = (1/9, 0, 1/11)", "equivalent_wavevectors": 12, "frequency_cm-1": 14, "speed_km_per_s": 2.0, "lifetime_ps": 200, "percent_of_heat": 6.1}, {"branch": 3, "at": "q = (1/9, 0, 0)", "equivalent_wavevectors": 6, "frequency_cm-1": 17, "speed_km_per_s": 3.5, "lifetime_ps": 84, "percent_of_heat": 4.5}, {"branch": 1, "at": "q = (1/9, 0, 0)", "equivalent_wavevectors": 6, "frequency_cm-1": 9, "speed_km_per_s": 1.9, "lifetime_ps": 270, "percent_of_heat": 4.2}, {"branch": 3, "at": "q = (0, 0, 1/11)", "equivalent_wavevectors": 2, "frequency_cm-1": 17, "speed_km_per_s": 3.6, "lifetime_ps": 150, "percent_of_heat": 2.9}, {"branch": 3, "at": "q = (1/9, 0, 1/11)", "equivalent_wavevectors": 12, "frequency_cm-1": 24, "speed_km_per_s": 3.6, "lifetime_ps": 18, "percent_of_heat": 1.7}, {"branch": 3, "at": "q = (1/9, 1/9, 0)", "equivalent_wavevectors": 6, "frequency_cm-1": 30, "speed_km_per_s": 3.5, "lifetime_ps": 40, "percent_of_heat": 1.6}, {"branch": 1, "at": "q = (1/9, 0, 1/11)", "equivalent_wavevectors": 12, "frequency_cm-1": 14, "speed_km_per_s": 2.1, "lifetime_ps": 45, "percent_of_heat": 1.4}, {"branch": 3, "at": "q = (2/9, 1/9, 1/11)", "equivalent_wavevectors": 24, "frequency_cm-1": 47, "speed_km_per_s": 3.2, "lifetime_ps": 11, "percent_of_heat": 1.2}], "heat_capacity_weighted_anharmonic_linewidth_percent_of_frequency": 1.4, "cubic_forces_at_classical_thermal_displacements_percent_of_harmonic": 23, "four_phonon_percent_of_heat_carrying_phonons_scattering": 6, "tunnelling_percent_of_conductivity": 6}, "ground_state": {"method": "r²SCAN+rVV10", "program": "dft", "energy_above_hull_meV_per_atom": 0, "magnetic_order": "none"}, "notes_on_the_results": {"notes": ["In r²SCAN+rVV10 the crystal has no gap, or one of under 0.1 eV. Heat that electrons carry, which is most of a good metal's, is left out, and so is their scattering of phonons. In our test, InAs, InSb and black phosphorus, whose calculated gaps are under 0.1 eV, came within 13% of their measured conductivities. Cu, TiC and θ-TaN came within 15% of the lattice's part in published calculations that have that scattering, but W was 4 times as high. Al was about 2 to 3.5 times as high as published even without it. TiN, HfN, TaC and NbC, which were checked for their high values, were 4 to 9 times as high as published lattice parts.", "The conductivity would be 6% higher without four-phonon scattering, and 1% higher in the relaxation-time approximation.", "Our own correction for the longest sound waves, which phono3py's mesh samples poorly, gives 9% of the conductivity.", "The grains' walls are taken to scatter every phonon. The conductivity in grains includes 0.17 W/(m K) of tunnelling, which was calculated again with the walls' scattering added to the modes' widths. The values by axis within one grain include tunnelling.", "Tunnelling isn't calculated again for the mean values without four-phonon scattering and with one isotope of each element, but is held at 0.17 W/(m K).", "By the fitted force constants, the lowest optical mode at Γ is 68 cm⁻¹, moving the atoms mostly along c, with 100% of its kinetic energy on Sb (100% on Sb2); and the lowest mode of the waves that double the cell, at M, is 42 cm⁻¹, moving the atoms mostly perpendicular to c, with 62% of its kinetic energy on Sb (60% on Sb2) and 38% on Sr (20% on Sr1 and 19% on Sr2). A mode can be low because its atoms are heavy, so these shares needn't show which atom is held most loosely.", "A separate calculation of its harmonic spectrum, by frozen waves, found no imaginary mode at its own wavevectors.", "The remaining notes are on the crystal's structure and ground state.", "The ground state's bands, in r²SCAN+rVV10, touch or overlap only slightly, and that functional can close a real gap.", "Spin–orbit coupling takes the ground state's density of states at the Fermi level from 0.03 to 0.05 per eV per atom."]}, "run_times": {"this_property": ["Drawing of randomly displaced supercells: 2 s on 4 vCPUs (AMD EPYC).", "r²SCAN+rVV10 single point, 94 runs: from 17 s (36 atoms, 12 k-points) to 89 s (60 atoms, 18 k-points) on 16 vCPUs, summing to 67 min.", "phono3py and FourPhonon, phonon Boltzmann transport with three-phonon scattering and randomly sampled four-phonon processes, after a fit of force constants to given forces (12 atoms, 891 three-phonon q-points): 3.8 min on 16 vCPUs (AMD EPYC).", "Together these used 19 vCPU-hours."]}}